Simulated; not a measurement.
{"formula": "Hf4S", "space_group": "P2/c", "property": "electric field gradients and quadrupole couplings", "method": {"name": "r²SCAN", "program": "dft", "known_error": "In our tests on 74 crystals, 83 quadrupole couplings of various elements lay typically 10% from the measured ones, and within 25% four times in five, though small ones can be far off."}, "notes": ["The gradients are for atoms at rest. Vzz is the tensor's principal value of largest size. A coupling is the size of eQVzz/h, for the isotope's tabulated quadrupole moment Q (Stone, IAEA, INDC(NDS)-0833, 2021). A site's number counts its element's sites in the structure's order.", "Spin–orbit coupling is left out, which can move the gradients at and beside Hf. In our tests it moved some heavy elements' by next to nothing, and Bi's in Bi₂Se₃ by over half."], "caution": "Some of these results are doubtful; see the notes after them.", "values": {"sites": {"Hf1": {"Vzz_1e21_V_per_m2": -12.3, "asymmetry": 0.46, "isotope": "177Hf", "quadrupole_coupling_size_MHz": 1001, "highest_NQR_line_MHz": 210}, "Hf2": {"Vzz_1e21_V_per_m2": 7.64, "asymmetry": 0.63, "isotope": "177Hf", "quadrupole_coupling_size_MHz": 623, "highest_NQR_line_MHz": 128}, "S": {"Vzz_1e21_V_per_m2": 0.53, "asymmetry": 1.0, "isotope": "33S", "quadrupole_coupling_size_MHz": 0.882, "highest_NQR_line_MHz": 0.509}}}, "structure": {"cell": {"a": 5.532, "b": 6.617, "c": 5.776, "beta": 90.07}, "sites": [["Hf", "4g", 0.2785, 0.1124, 0.4148], ["Hf", "4g", 0.2872, 0.3667, 0.9151], ["S", "2e", 0, 0.3739, 0.25]], "relaxed_in": "r²SCAN", "starting_structure": "a calculated one from the Alexandria database"}, "ground_state": {"method": "r²SCAN", "program": "dft", "energy_above_hull_meV_per_atom": 77, "magnetic_order": "none"}, "notes_on_the_results": {"notes": ["By Löwdin's projections, S's p orbital along the axis of Vzz holds 1.50 electrons, and the two across it 1.50 each on average. These counts move charge from anions to cations, so they compare only between sites with like neighbours, and to about 0.03 electron. In our tests an imbalance of under 0.2 electron followed the gradient poorly.", "At Hf1 and Hf2, a coarser mesh of k-points may change the gradient by up to a quarter, or by 0.04 × 10²¹ V/m² where it is small.", "Where the asymmetry is near 1, Vzz's sign and axis say little."]}, "run_times": {"this_property": ["r²SCAN single point with electric field gradients, 2 runs (10 atoms): 38 s (864 k-points) and 71 s (1,890 k-points) on 16 vCPUs (AMD EPYC).", "r²SCAN single point (10 atoms, 420 k-points): 26 s on 16 vCPUs (AMD EPYC).", "Together these used 36 vCPU-minutes."]}}